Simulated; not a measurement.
{"formula": "BaZn9Al4", "space_group": "I4/mcm", "property": "optical response and colour of a metal", "method": {"name": "r²SCAN", "program": "dft", "known_error": "In our tests on 21 metals, its reflectance near 633 nm missed the measured one by 4 percentage points in the median, but by 19 to 28 in copper, TiN and AuAl₂, and in an earlier test by 38 in VN."}, "notes": ["The spectrum is that of independent particles, without local fields or spin–orbit coupling. The free electrons' damping isn't calculated, but taken as 0.1 eV. The transitions between bands are smeared by 0.1 eV, and their lifetimes, which would smooth peaks and dips, are left out.", "A reflectance is a flat surface's at normal incidence, and the colour is that of its mirror reflection in daylight. They and ε are means over polarisations. The film is free-standing and has that mean ε, and the sunlight is AM1.5G. The sphere is far smaller than the wavelength, and a value for a range is a mean over photon energy. The dip is the lowest clear local minimum from 390 to 750 nm, and its place is only rough.", "The lowest plasmon is taken as the first energy at which ε₁ rises through zero with an ε₂ under 2, or under 5 if that zero is sharp. The strongest peak of energy loss can lie far higher. Over 8 eV ε₁ often grazes zero, so the plasmon can be many eV wide, and another zero could have counted. Its energy hasn't been tested against measurement."], "structure": {"cell": {"a": 8.812, "c": 12.27}, "sites": [["Ba", "4a", 0, 0, 0.25], ["Zn", "4d", 0, 0.5, 0], ["Zn", "16k", 0.0535, 0.201, 0], ["Zn", "16l", 0.1183, 0.6183, 0.3237], ["Al", "16l", 0.1788, 0.6788, 0.1199]], "relaxed_in": "r²SCAN", "starting_structure": "a calculated one from the Alexandria database"}, "values": {"unscreened_plasma_energy_of_free_electrons_eV": 4.54, "least_unscreened_plasma_energy_over_polarisations_eV": 4.33, "polarisation_of_plasmon_and_onset": "none, as they are those of the mean ε", "lowest_plasmon_eV": 12.32, "interband_onset_eV": null, "reflectance_percent": {"450 nm": 73, "550 nm": 69, "633 nm": 70, "650 nm": 71}, "permittivity_at_633_nm": {"ε1": -15, "ε2": 26}, "dip_in_reflectance": {"wavelength_nm": 570, "reflectance_percent": 69}, "interband_ε2": {"0.5 eV": 163, "0.75 eV": 111, "1 eV": 86, "1.25 eV": 55, "1.5 eV": 37, "2 eV": 26, "3 eV": 15, "5 eV": 3.6}, "plasmonic_quality_−ε1/ε2_at_633_nm": 0.57, "colour_CIELAB": {"L*": 87, "a*": 1, "b*": -2, "C*": 3}, "sunlight_absorbed_by_an_opaque_piece_percent": 24, "daylight_through_a_10_nm_film_percent": 14, "width_of_hyperbolic_range_eV": 0.0, "absorption_of_a_small_sphere_in_water_um2_per_um3": {"400 to 700 nm": 8.8, "700 to 1350 nm": 2.3}, "mean_interband_ε2_from_800_to_2500_nm": 85}, "ground_state": {"method": "r²SCAN", "program": "dft", "energy_above_hull_meV_per_atom": 28, "magnetic_order": "none"}, "notes_on_the_results": {"notes": ["The free electrons' plasma energy is 4.54 eV (4.6 across c and 4.3 along c). With the transitions between bands, the lowest plasmon lies at 12.32 eV, where the mean ε₁ rises through zero and ε₂, with the free electrons' part, is 0.56.", "The mean ε₂ of the transitions between bands is already over 1 at 0.3 eV, the lowest energy that is looked at, so no onset is given. A clear window, in which it stays under 1 just above the plasmon, is looked for only where the plasmon lies under 5 eV.", "At 633 nm, depending on the polarisation, it reflects 71% across c and 68% along c, a contrast of 4 points by the unrounded values.", "The absorption of a small sphere of it in water has no strong, clear peak between 0.5 and 5 eV, but rises to 82 μm² per μm³ by 5 eV. The sphere's plasmon needs ε₁ near −3.5 and a small ε₂."]}, "run_times": {"this_property": ["r²SCAN single point with independent-particle optics (28 atoms, 5×5×5 k-mesh, 283 bands, k·p interpolation between the k-points): 80 s on 16 vCPUs (AMD EPYC)."]}}